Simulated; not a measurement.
{"material": "amorphous SiO₂/largely crystalline HfO₂ with an oxide layer of 75% Ag and 25% Sr", "family": "dipole layers between amorphous silica and largely crystalline hafnia", "design": {"dopant": "Ag", "codopant": "Sr", "share": 25}, "added_cations_1e14_per_cm2": {"Ag": 5.44, "Sr": 1.81}, "method": "Learned potentials made this structure. NEP89 quenched the two films, and PET-MAD relaxed them, and then, with every mass set to 25 u, melted the middle of the stack at 5000 K, held it at 3200 K for 4.5 ps, cooled it to 1400 K in 9 ps and then to 100 K, and relaxed it. r²SCAN at 500 eV (PAW, Γ point, dipole correction) then relaxed it for up to 12 steps, towards 0.12 eV/Å. Atoms tagged 0 stayed where the potentials put them, and those tagged 2 moved as one body. The undoped stacks' and crystalline oxides' values were calculated beforehand in the DFT code, with the same PAW files. A threshold shift is the vacuum step of a blank, which is the same stack with a layer of HfO₂, less this stack's.", "check_against_measurements": "This method missed its check: for six elements, differences between mean shifts were 0.32 V off, where 0.25 was allowed and predicting no change gives 0.44. That supports a large change's direction, and not its size. The other quantities are unchecked. No measured shift was compared for Ag. Measured with Sr alone, in other stacks: the most negative of five caps of unknown dose (Kirsch et al., Applied Physics Letters, 2008), whose shifts were 0.25 to 0.6 V in size (Sivasubramani et al., VLSI Symposium 2007).", "limits": "There is no silicon channel, gate metal or fixed charge, and the layer was put at the interface by hand. The potentials have no explicit long-range electrostatics. PET-MAD's energies favour large dipoles more than r²SCAN's do, so it probably exaggerates differences between layers. The slab's free faces can set its gap. The melt's height is fixed by an assumed volume for each oxide, which the added thickness mostly repeats.", "note": "This is one small glass. Its step scatters from glass to glass by 0.6 to 1.2 V, depending on the layer, so only the mean of many is a prediction. A state's shares are as the DFT code divides it among the atoms, and another division would give other shares.", "zero_of_the_shifts": "The blank only adds HfO₂ to HfO₂, which should shift nothing, yet its vacuum step lies 0.26 ± 0.05 V from that of the stack with no layer, for an unknown cause. So the zero of these shifts is unsure by about that much, and those from the blank were mostly more negative than the measured ones.", "threshold_shift_of_all_cells_V": {"mean": -1.051, "standard_error": 0.075, "cells": 123, "mean_from_the_stack_with_no_layer": -0.787}, "r2SCAN": {"vacuum_step_hafnia_less_silica_eV": -0.296, "slab_gap_eV": 2.301, "highest_filled_state_shares": {"Si": 0.02, "O": 0.42, "Hf": 0.01, "Ag": 0.54, "Sr": 0.0}, "lowest_empty_state_shares": {"Si": 0.12, "O": 0.5, "Hf": 0.01, "Ag": 0.36, "Sr": 0.01}, "threshold_shift_V": -1.32, "largest_force_left_eV_per_angstrom": 0.083, "dopants": {"Ag": {"effective_coordination_number": 2.89, "oxygen_bond_angstrom": 2.256, "share_of_its_oxygens_on_Si": 0.6, "share_of_its_oxygens_on_Hf": 0.4}, "Sr": {"effective_coordination_number": 5.37, "oxygen_bond_angstrom": 2.581, "share_of_its_oxygens_on_Si": 0.73, "share_of_its_oxygens_on_Hf": 0.36}}, "Si_O_Si_bridges": 43, "oxygens_on_one_Si": 10, "O_O_bonds": 0}, "structure_from_the_learned_potentials": {"cell_angstrom": [10.5, 10.5, 29.0], "elements": "Si O Si O O O O O O Si O O O O Si Si O Si O Si O O O O Si O Si Si O O Si O O Si Si Si O O O Si O Si O O O Si Si Si Si O O O O O O O O O O O Si Si O O Si O O Si O O O O Hf O O O O O O O O O O O Hf Hf Hf O Hf O O O O O Hf Hf O O Hf O Hf O O O Hf O O O O Hf Hf O O Hf O O O O Hf Hf O O Hf Hf O O Hf O O Hf O O O Hf Hf O O O Hf O Hf O Hf O O Ag O O Ag Ag Sr Ag O Ag Sr O Ag", "tags": "1110101011001010111000011000011000001001101011011110011011100010000111001111212221121112122211122121222212112221222121112112111221111221122122221111111111111", "positions_angstrom": [[5.947, 0.818, 13.688], [3.466, 3.228, 15.65], [3.966, 8.494, 11.633], [9.895, 1.526, 6.412], [5.57, 1.485, 12.238], [2.95, 8.216, 5.69], [4.752, 7.884, 12.864], [3.954, 6.67, 9.115], [1.072, 2.601, 10.915], [3.741, 4.38, 14.427], [7.539, 0.433, 5.644], [5.524, 9.154, 5.615], [2.574, 7.75, 11.177], [8.316, 4.594, 8.056], [9.318, 0.249, 11.34], [4.426, 3.384, 8.938], [3.554, 10.044, 11.646], [6.963, 5.351, 8.719], [4.473, 3.71, 13.139], [0.412, 2.685, 6.955], [1.203, 8.597, 7.601], [1.874, 0.763, 8.58], [1.94, 2.366, 6.539], [0.629, 6.318, 12.156], [7.86, 4.875, 11.534], [10.326, 4.081, 6.39], [7.068, 9.426, 6.085], [8.041, 10.284, 8.685], [0.317, 2.795, 8.584], [6.321, 6.827, 8.227], [0.843, 5.335, 13.471], [9.375, 7.399, 7.636], [2.1, 6.208, 7.184], [9.219, 7.242, 6.018], [4.06, 9.236, 6.345], [2.875, 1.327, 7.39], [2.422, 5.097, 13.829], [3.12, 4.274, 8.61], [8.546, 5.795, 5.693], [10.242, 3.066, 11.782], [9.384, 9.568, 12.377], [1.636, 7.568, 6.412], [7.385, 5.759, 10.226], [5.764, 4.244, 8.585], [9.242, 4.133, 11.082], [5.302, 3.042, 11.937], [8.265, 1.59, 6.521], [5.069, 7.753, 8.834], [1.172, 7.046, 10.815], [4.466, 3.005, 10.512], [7.965, 10.321, 10.314], [0.289, 7.352, 5.485], [3.415, 0.221, 6.346], [6.707, 3.749, 11.688], [5.228, 8.428, 10.324], [9.588, 9.929, 8.349], [0.305, 3.787, 13.111], [0.06, 0.42, 10.299], [0.031, 5.855, 14.72], [7.849, 1.303, 8.099], [10.303, 8.498, 8.399], [2.657, 5.803, 8.659], [1.487, 5.873, 9.739], [7.112, 9.356, 7.717], [8.732, 4.411, 6.512], [4.313, 8.902, 7.896], [8.168, 8.371, 5.484], [0.867, 1.631, 9.597], [7.915, 5.892, 12.749], [0.1, 7.997, 9.955], [4.19, 2.051, 8.035], [7.878, 3.098, 6.019], [3.051, 1.119, 15.808], [9.285, 5.892, 17.722], [4.101, 3.211, 18.921], [9.33, 8.818, 18.761], [0.741, 4.301, 23.515], [7.805, 3.24, 19.342], [4.242, 4.302, 23.515], [0.742, 9.551, 23.516], [9.494, 1.892, 21.506], [4.17, 0.713, 19.826], [4.293, 5.85, 19.93], [7.742, 9.55, 23.515], [7.842, 9.932, 18.127], [4.41, 4.534, 17.238], [5.835, 7.122, 19.37], [4.243, 9.55, 23.515], [7.389, 1.822, 16.367], [5.993, 9.867, 21.696], [5.991, 1.894, 21.506], [9.493, 9.867, 21.695], [7.714, 10.229, 16.125], [4.637, 5.362, 15.348], [2.562, 6.844, 19.326], [2.492, 8.4, 23.086], [4.239, 7.11, 23.453], [0.765, 6.066, 19.892], [9.493, 3.15, 23.088], [6.138, 3.258, 17.336], [4.243, 5.735, 21.985], [7.744, 4.301, 23.516], [7.745, 7.108, 23.456], [4.244, 1.86, 23.463], [9.566, 7.012, 19.327], [2.492, 4.619, 21.697], [6.85, 1.926, 14.476], [5.965, 5.759, 17.809], [9.493, 4.614, 21.693], [5.993, 3.15, 23.089], [9.493, 8.399, 23.087], [7.724, 0.64, 19.879], [0.742, 7.108, 23.46], [4.244, 0.488, 21.99], [2.487, 7.146, 21.502], [4.152, 8.3, 19.255], [0.743, 1.86, 23.461], [6.615, 9.888, 13.511], [7.724, 4.671, 17.945], [3.065, 9.847, 18.53], [2.494, 1.898, 21.508], [1.386, 1.043, 14.86], [9.575, 1.991, 19.399], [2.492, 3.152, 23.09], [0.801, 0.827, 19.89], [0.576, 3.284, 19.074], [2.252, 2.34, 19.447], [5.994, 4.618, 21.698], [5.993, 7.143, 21.504], [5.844, 2.051, 19.284], [7.725, 6.119, 19.801], [2.433, 1.282, 17.763], [3.542, 9.758, 16.638], [7.744, 0.485, 21.988], [0.742, 5.737, 21.986], [9.03, 1.254, 17.649], [6.161, 0.835, 17.789], [7.743, 1.858, 23.458], [0.744, 0.487, 21.989], [6.562, 8.435, 18.114], [7.745, 5.734, 21.986], [9.496, 7.143, 21.504], [5.992, 8.4, 23.086], [2.494, 9.871, 21.698], [8.528, 3.565, 16.375], [9.044, 10.105, 14.456], [1.654, 8.49, 18.675], [9.3, 1.737, 12.045], [0.883, 5.585, 16.681], [2.122, 0.287, 13.01], [7.248, 8.148, 12.01], [8.366, 4.936, 14.658], [2.808, 5.624, 17.729], [10.348, 2.452, 15.513], [5.312, 8.672, 15.247], [4.594, 0.625, 14.597], [4.623, 0.47, 9.976]]}, "structure_after_r2SCAN": {"cell_angstrom": [10.5, 10.5, 29.0], "elements": "Si O Si O O O O O O Si O O O O Si Si O Si O Si O O O O Si O Si Si O O Si O O Si Si Si O O O Si O Si O O O Si Si Si Si O O O O O O O O O O O Si Si O O Si O O Si O O O O Hf O O O O O O O O O O O Hf Hf Hf O Hf O O O O O Hf Hf O O Hf O Hf O O O Hf O O O O Hf Hf O O Hf O O O O Hf Hf O O Hf Hf O O Hf O O Hf O O O Hf Hf O O O Hf O Hf O Hf O O Ag O O Ag Ag Sr Ag O Ag Sr O Ag", "tags": "1110101011001010111000011000011000001001101011011110011011100010000111001111212221121112122211122121222212112221222121112112111221111221122122221111111111111", "positions_angstrom": [[5.979, 0.861, 13.632], [3.425, 3.322, 15.55], [3.948, 8.547, 11.569], [9.895, 1.526, 6.412], [5.575, 1.514, 12.177], [2.95, 8.216, 5.69], [4.711, 7.951, 12.82], [3.954, 6.67, 9.115], [1.066, 2.602, 10.914], [3.705, 4.462, 14.335], [7.539, 0.433, 5.644], [5.524, 9.154, 5.615], [2.551, 7.793, 11.145], [8.316, 4.594, 8.056], [9.31, 0.26, 11.336], [4.426, 3.384, 8.938], [3.563, 10.102, 11.481], [6.957, 5.357, 8.698], [4.476, 3.765, 13.085], [0.412, 2.685, 6.955], [1.203, 8.597, 7.601], [1.874, 0.763, 8.58], [1.94, 2.366, 6.539], [0.576, 6.353, 12.113], [7.864, 4.89, 11.478], [10.326, 4.081, 6.39], [7.068, 9.426, 6.085], [8.041, 10.284, 8.685], [0.317, 2.795, 8.584], [6.307, 6.818, 8.175], [0.796, 5.376, 13.423], [9.375, 7.399, 7.636], [2.1, 6.208, 7.184], [9.219, 7.242, 6.018], [4.06, 9.236, 6.345], [2.875, 1.327, 7.39], [2.387, 5.137, 13.703], [3.12, 4.274, 8.61], [8.546, 5.795, 5.693], [10.221, 3.081, 11.754], [9.383, 9.565, 12.352], [1.636, 7.568, 6.412], [7.392, 5.8, 10.187], [5.764, 4.244, 8.585], [9.228, 4.128, 11.015], [5.304, 3.077, 11.903], [8.265, 1.59, 6.521], [5.07, 7.744, 8.814], [1.158, 7.072, 10.797], [4.445, 3.014, 10.502], [7.95, 10.338, 10.309], [0.289, 7.352, 5.485], [3.415, 0.221, 6.346], [6.7, 3.781, 11.615], [5.246, 8.431, 10.29], [9.588, 9.929, 8.349], [0.249, 3.83, 13.076], [0.047, 0.427, 10.288], [-0.004, 5.924, 14.659], [7.849, 1.303, 8.099], [10.303, 8.498, 8.399], [2.657, 5.803, 8.659], [1.483, 5.896, 9.727], [7.112, 9.356, 7.717], [8.732, 4.411, 6.512], [4.313, 8.902, 7.896], [8.168, 8.371, 5.484], [0.87, 1.631, 9.596], [7.929, 5.904, 12.692], [0.078, 8.012, 9.947], [4.19, 2.051, 8.035], [7.878, 3.098, 6.019], [3.012, 1.208, 15.672], [9.153, 6.055, 17.566], [4.019, 3.329, 18.795], [9.227, 8.958, 18.664], [0.64, 4.435, 23.366], [7.738, 3.361, 19.212], [4.142, 4.435, 23.366], [0.641, 9.684, 23.366], [9.393, 2.026, 21.357], [4.054, 0.837, 19.677], [4.2, 5.98, 19.78], [7.641, 9.683, 23.366], [7.74, 10.042, 17.998], [4.34, 4.652, 17.133], [5.732, 7.248, 19.228], [4.143, 9.684, 23.366], [7.324, 1.94, 16.256], [5.892, 10.001, 21.546], [5.89, 2.028, 21.357], [9.393, 10.0, 21.546], [7.619, 10.344, 16.002], [4.576, 5.478, 15.234], [2.454, 6.965, 19.178], [2.391, 8.533, 22.937], [4.138, 7.243, 23.304], [0.663, 6.181, 19.743], [9.392, 3.284, 22.939], [6.062, 3.381, 17.214], [4.142, 5.868, 21.836], [7.644, 4.434, 23.367], [7.644, 7.242, 23.307], [4.143, 1.994, 23.313], [9.471, 7.142, 19.179], [2.391, 4.753, 21.548], [6.922, 1.99, 14.333], [5.87, 5.894, 17.671], [9.393, 4.748, 21.544], [5.892, 3.283, 22.94], [9.393, 8.533, 22.937], [7.617, 0.76, 19.734], [0.642, 7.242, 23.31], [4.143, 0.622, 21.841], [2.386, 7.279, 21.352], [4.04, 8.425, 19.089], [0.643, 1.993, 23.312], [6.595, 9.916, 13.44], [7.629, 4.808, 17.827], [2.929, 9.954, 18.383], [2.394, 2.031, 21.358], [1.385, 1.161, 14.668], [9.495, 2.116, 19.253], [2.392, 3.285, 22.941], [0.721, 0.943, 19.734], [0.497, 3.395, 18.911], [2.178, 2.447, 19.294], [5.893, 4.751, 21.548], [5.893, 7.277, 21.354], [5.756, 2.163, 19.149], [7.625, 6.236, 19.658], [2.36, 1.405, 17.599], [3.427, 9.841, 16.498], [7.643, 0.618, 21.839], [0.641, 5.87, 21.836], [8.953, 1.355, 17.512], [6.074, 0.951, 17.654], [7.642, 1.992, 23.308], [0.643, 0.621, 21.84], [6.453, 8.554, 17.956], [7.644, 5.868, 21.837], [9.395, 7.276, 21.354], [5.892, 8.534, 22.936], [2.393, 10.005, 21.549], [8.482, 3.669, 16.303], [9.062, 10.157, 14.437], [1.528, 8.588, 18.504], [9.286, 1.751, 12.026], [0.771, 5.492, 16.625], [2.186, 0.396, 12.854], [7.246, 8.152, 12.01], [8.29, 4.983, 14.604], [2.731, 5.737, 17.597], [10.322, 2.526, 15.449], [5.24, 8.72, 15.216], [4.642, 0.742, 14.566], [4.995, 0.475, 9.999]]}, "run_times": ["melt and quench of 2 cells with the learned potential PET-MAD, 64 runs (157 atoms): 2,708 to 5,599 s each on 4 vCPUs (AMD EPYC, Intel Xeon).", "r²SCAN relaxation, 125 runs (157 atoms): 108 to 845 s each on 16 vCPUs (AMD EPYC, Intel Xeon).", "HSE06 single point, 4 runs (157 atoms): 424 to 968 s each on 16 vCPUs (AMD EPYC, Intel Xeon)."]}